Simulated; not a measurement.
{"formula": "LaZn2Sn2", "space_group": "I4/mmm", "property": "orbital make-up of the electronic states", "method": {"name": "r²SCAN, with Löwdin's projections of the states", "program": "our DFT code", "known_error": "In our tests on 61 crystals, our DFT code and VASP agreed within 0.05 eV on a centre and 1 point on a share nine times in ten, but another choice of orbitals often changes a share by 10 to 60% of itself, and typically moves a centre by 0.1 eV, or by 0.3 for an early metal's d and 0.7 for a metal's p."}, "notes": ["Our DFT code projects the states on free atoms' orbitals, made orthogonal by Löwdin's method, and our own script averages over energy, so counts and shares are approximate.", "A shell's centre is the mean energy of the middle 80% of its filled states, over all its element's atoms, and its marks are the means around their 10% and 90% points. Its count includes its share of the bonds, so a formally empty shell has one too.", "In our tests against measurement (in arXiv:1505.05245 and arXiv:2007.11150), r²SCAN put the d states of Zn and Cd 1.6 to 3.2 eV too high.", "Energies are from the Fermi level, and states are counted down to −12 eV, or −17 for La 5d, Zn 3d, Sn 5s and Sn 5p. A shell may have gaps between its marks, so its centre is a mean and needn't be a level. Weight in a distant band can pull a mark far out, and the centre too.", "Densities of states are of both spins, and are converged to about 5%, except beside narrow peaks and in dips. Those at the Fermi level are averaged over about 0.1 eV, so beside a steep edge they take in its tail.", "The rest of the states lies in shells that aren't named, such as most elements' outer s, or in no orbital, as between the atoms. Most metals' empty p shells aren't projected on, so their neighbours' counts and shares take in part of that weight.", "The d shell of La is wide enough to take in part of the neighbours' states, so its weight in the filled states and at the Fermi level can be too high.", "The f shell of La is empty in the free atom, so its count is mixed in from other states, and its weight in the filled states and at the Fermi level depends much on the projection.", "These states are calculated without spin–orbit coupling, which would split Sn 5p."], "structure": {"cell": {"a": 4.69, "c": 10.69}, "sites": [["La", "2a", 0, 0, 0], ["Zn", "4e", 0, 0, 0.389], ["Sn", "4d", 0, 0.5, 0.25]], "relaxed_in": "r²SCAN", "starting_structure": "a calculated one from the Alexandria database"}, "values": {"filled_shells": {"La 5d": {"electrons_per_atom": 2.3, "centre_eV": -2.72, "lower_mark_eV": -7.3, "upper_mark_eV": -0.7}, "La 4f": {"electrons_per_atom": 0.2, "centre_eV": -1.31, "lower_mark_eV": -4.5, "upper_mark_eV": -0.2}, "Zn 3d": {"electrons_per_atom": 10.0, "centre_eV": -8.0, "lower_mark_eV": -8.5, "upper_mark_eV": -7.6}, "Sn 5s": {"electrons_per_atom": 1.6, "centre_eV": -7.59, "lower_mark_eV": -10.3, "upper_mark_eV": -2.7}, "Sn 5p": {"electrons_per_atom": 3.1, "centre_eV": -3.33, "lower_mark_eV": -7.6, "upper_mark_eV": -0.9}}, "states_at_the_fermi_level_per_eV_per_atom": 0.24, "mean_states_per_eV_per_atom_in_ranges_from_the_fermi_level": {"−1.5 to 0 eV": 0.32, "−0.3 to 0 eV": 0.28, "0 to 0.3 eV": 0.28, "0 to 1.5 eV": 1.39}, "shares_at_the_fermi_level_percent": {"Sn 5p": 39, "La 5d": 26, "La 4f": 10, "Sn 5s": 10, "Zn 3d": 1, "the rest": 14}, "states_at_the_fermi_level_per_eV_per_atom_of_its_element": {"La 5d": 0.32, "La 4f": 0.12, "Zn 3d": 0.006, "Sn 5s": 0.059, "Sn 5p": 0.24}}, "ground_state": {"method": "r²SCAN", "program": "our DFT code", "energy_above_hull_meV_per_atom": 53, "magnetic_order": "none"}, "notes_on_the_results": {"notes": ["Within 1.5 eV of the Fermi level the density of states, per eV and atom and averaged over about 0.1 eV, is highest (5.42) at the upper end of that range. Within 1.5 eV of the Fermi level it is lowest (0.24) at the Fermi level."]}, "run_times": {"this_property": ["Our DFT code, r²SCAN single point with density of states (5 atoms, 8×8×8 k-mesh, 15×15×15 k-mesh for the density of states): 37 s on 4 vCPUs (Intel Xeon)."]}}